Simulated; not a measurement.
{"formula": "Y3SiSe2", "space_group": "Immm", "property": "optical response and colour of a metal", "method": {"name": "r²SCAN", "program": "dft", "known_error": "In our tests on 21 metals, its reflectance near 633 nm missed the measured one by 4 percentage points in the median, but by 19 to 28 in copper, TiN and AuAl₂, and in an earlier test by 38 in VN."}, "notes": ["The spectrum is that of independent particles, without local fields or spin–orbit coupling. The free electrons' damping isn't calculated, but taken as 0.1 eV. The transitions between bands are smeared by 0.1 eV, and their lifetimes, which would smooth peaks and dips, are left out.", "A reflectance is a flat surface's at normal incidence, and the colour is that of its mirror reflection in daylight. They and ε are means over polarisations. The film is free-standing and has that mean ε, and the sunlight is AM1.5G. The sphere is far smaller than the wavelength, and a value for a range is a mean over photon energy.", "The lowest plasmon is taken as the first energy at which ε₁ rises through zero with an ε₂ under 2, or under 5 if that zero is sharp. The strongest peak of energy loss can lie far higher. Over 8 eV ε₁ often grazes zero, so the plasmon can be many eV wide, and another zero could have counted. Its energy hasn't been tested against measurement."], "structure": {"cell": {"a": 4.107, "b": 5.777, "c": 12.388}, "sites": [["Y", "2a", 0, 0, 0], ["Y", "4i", 0, 0, 0.3432], ["Si", "2d", 0.5, 0, 0.5], ["Se", "4j", 0.5, 0, 0.1693]], "relaxed_in": "r²SCAN", "starting_structure": "a calculated one from the Open Quantum Materials Database"}, "values": {"unscreened_plasma_energy_of_free_electrons_eV": 4.02, "least_unscreened_plasma_energy_over_polarisations_eV": 3.85, "polarisation_of_plasmon_and_onset": "along b", "lowest_plasmon_eV": 16.45, "interband_onset_eV": null, "reflectance_percent": {"450 nm": 31, "550 nm": 31, "633 nm": 31, "650 nm": 31}, "permittivity_at_633_nm": {"ε1": 6.5, "ε2": 7.5}, "interband_ε2": {"0.5 eV": 4.2, "0.75 eV": 1.3, "1 eV": 1.1, "1.25 eV": 3.5, "1.5 eV": 3.4, "2 eV": 7.4, "3 eV": 7.5, "5 eV": 7.0}, "colour_CIELAB": {"L*": 63, "a*": 0, "b*": 0, "C*": 0}, "sunlight_absorbed_by_an_opaque_piece_percent": 61, "daylight_through_a_10_nm_film_percent": 48, "width_of_hyperbolic_range_eV": 0.0, "absorption_of_a_small_sphere_in_water_um2_per_um3": {"400 to 700 nm": 14, "700 to 1350 nm": 14}, "mean_interband_ε2_from_800_to_2500_nm": 2.4}, "ground_state": {"method": "r²SCAN", "program": "dft", "energy_above_hull_meV_per_atom": 0, "magnetic_order": "none"}, "notes_on_the_results": {"notes": ["The free electrons' plasma energy is 4.02 eV (3.9 along a, 4.3 along b and 3.8 along c). The plasmon is given for light polarised along b, where the crystal conducts best. That polarisation's ε₁ first rises through zero at 1.17 eV, but with an ε₂ of 3.8 that is too damped to count as a plasmon. With such a loss a zero counts only if its width is under a fifth of its energy, and this one's width is 0.34 eV. The lowest zero that is sharp, or has little loss, is the plasmon at 16.45 eV. By axis, the lowest plasmons are: none under 8 eV (a zero at 1.14 eV is too damped) along a, none under 8 eV (a zero at 1.17 eV is too damped) along b and 1.19 eV along c.", "Up to 8 eV, the mean ε₂ of the transitions between bands has a local peak of 7.8 at 3.3 eV. For light polarised along b, the ε₂ of the transitions between bands is already over 1 at 0.3 eV, the lowest energy that is looked at, so no onset is given. But it falls under 1 higher up. Counting only energies below 5 eV, it stays there longest from 0.64 eV, and that stretch ends at 1.05 eV. A clear window, in which it stays under 1 just above the plasmon, is looked for only where the plasmon lies under 5 eV.", "At 633 nm, depending on the polarisation, it reflects 28% along a, 31% along b and 34% along c, a contrast of 6 points.", "Between 0.5 and 5 eV, a small sphere of it in water absorbs with its most prominent peak at 1.06 eV, where its cross-section for each volume is 42 μm² per μm³ and ε is −3.6 + 1.9i for the polarisation that absorbs most. The sphere's plasmon needs ε₁ near −3.5 and a small ε₂.", "From 6.70 eV to 6.97 eV, ε₁ is negative for one polarisation and positive for another, and that is the widest of several such stretches. But to count as hyperbolic it has to be larger in size than ε₂ in both, and no such range is 0.05 eV wide. Within that stretch it comes nearest at 6.80 eV, where ε is −0.31 + 6.7i along a, 0.69 + 6.9i along b and 1.2 + 6.8i along c."]}, "run_times": {"this_property": ["r²SCAN single point with independent-particle optics (6 atoms, 432 k-points, 57 empty bands, k·p interpolation between the k-points): 14 min on 4 vCPUs (AMD EPYC)."]}}